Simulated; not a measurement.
{"formula": "Y2CuO4", "space_group": "Cmce", "property": "refractive index and optical absorption", "method": {"name": "r²SCAN by independent particles, moved to HSE06's gap, without excitons, local fields, phonons or spin–orbit coupling", "program": "dft", "known_error": "We have no test on magnets, and in our tests on 54 other crystals with direct gaps over 1.2 eV, it missed the refractive index measured below the gap by 3% on average."}, "notes": ["The onsets share the error of HSE06's gap. In our tests on nine magnetic oxides of copper, HSE06's gap was always wider than the measured one, by 1.4 eV on average.", "Coordinates of k are in the reciprocal axes of the conventional cell.", "The remaining notes are on the crystal's structure and ground state.", "r²SCAN can choose the wrong magnetic order, or give one to a crystal that really has none."], "caution": "Some of these results are doubtful; see the notes after them.", "structure": {"cell": {"a": 11.766, "b": 5.454, "c": 5.451}, "sites": [["Y", "8d", 0.3467, 0, 0], ["Cu", "4a", 0, 0, 0], ["O", "8e", 0.25, 0.2416, 0.25], ["O", "8f", 0, 0.2058, 0.7064]], "relaxed_in": "r²SCAN", "starting_structure": "a calculated one from the Materials Project"}, "values": {"refractive_index_at_long_wavelengths": 2.17, "electronic_permittivity": 4.7, "refractive_index_at_589_nm": 2.3, "refractive_index_at_589_nm_by_polarisation": {"along a": 1.92, "along b": 2.46, "along c": 2.47}, "birefringence_at_long_wavelengths": 0.399, "birefringence_at_589_nm": 0.547, "abbe_number": 9.7, "onset_of_direct_absorption_at_1_per_μm_eV": 3.43, "onset_above_band_gap_eV": 0.6, "onset_of_direct_absorption_at_10_per_μm_eV": 3.45, "direct_absorption_at_589_nm_per_μm": 0, "efficiency_of_an_ideal_solar_cell_0.5_μm_thick_by_direct_absorption_percent": 1.3}, "ground_state": {"method": "r²SCAN", "program": "dft", "energy_above_hull_meV_per_atom": 19, "magnetic_order": "antiferromagnetic"}, "notes_on_the_results": {"notes": ["Every transition is moved up by 2.17 eV, which makes the least direct gap 3.43 eV, as in HSE06. The band gap in HSE06 is 2.83 eV, and without phonons nothing is absorbed between the two.", "The transition across r²SCAN's least direct gap, at the zone-boundary point k = (0.5, 0.5, 0.5), is forbidden or nearly so: its Kane energy 2|p|²/m is under 0.01 eV. No transition at that point up to 3.0 eV higher has a mean Kane energy of 1 eV. But absorption is strong just above that gap, so the transition across the least direct gap doesn't describe the edge.", "Some polarisation reaches 1 per μm at 3.43 eV, and at 4.25 eV all of them do, a spread of 0.82 eV. By axis, it is first reached at 4.25 eV along a, 3.43 eV along b and 3.43 eV along c.", "Up to 10 eV, the mean ε₂, smoothed, has a peak of 11 at 3.6 eV.", "Sunlight (AM1.5G) offers 2.9 mA/cm² above the band gap of 2.83 eV, of which a film 500 nm thick on a mirror, with no reflection at its front, absorbs 0.5. With only the radiative loss of a perfect absorber with that gap, a film's efficiency would be 1.3%. That counts only direct absorption. With so indirect a gap a real film also absorbs with a phonon's help, as silicon does, and could be far more efficient. That is as uncertain as the absorption near the edge.", "The shift exceeds the gap that it corrects, so the strength of the absorption near the edge is uncertain. Where that absorption is strong, the index is uncertain too, even at long wavelengths. In a magnet one shift for all transitions is crude, and those within an ion's own shell, which colour many such crystals, are missing.", "The remaining notes are on the crystal's structure and ground state.", "An estimate puts this formula's other structure higher. It rests on a stored DFT result in the DFT code's r²SCAN+rVV10, shifted by a fit to the scale of the DFT code's r²SCAN. Only the shift depends on a structure that a learned potential relaxed.", "Without a U, the gap in r²SCAN of a compound with moments on an open d shell can be several times too narrow."]}, "run_times": {"this_property": ["HSE06 single point with band energies (14 atoms, 36 k-points, bands at 4 k-points, spin-polarised): 2.2 min on 16 vCPUs (AMD EPYC).", "r²SCAN single point with independent-particle optics, 2 runs (14 atoms, 200 k-points, spin-polarised): 90 s (1 k-point for the optics, 39 empty bands) and 9.5 min (60 empty bands) on 16 vCPUs (Intel Xeon).", "Together these used 3.5 vCPU-hours."]}}